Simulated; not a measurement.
{"formula": "Fr3BiF7", "space_group": "Cm", "property": "refractive index and optical absorption", "method": {"name": "r²SCAN by independent particles, moved to HSE06's gap, without excitons, local fields, phonons or spin–orbit coupling", "program": "dft", "known_error": "We have no test on magnets, and in our tests on 54 other crystals with direct gaps over 1.2 eV, it missed the refractive index measured below the gap by 3% on average."}, "notes": ["The onsets share the error of HSE06's gap. We have no test on such magnets, and in our tests on 44 magnetic insulators of 3d metals HSE06 missed the measured gap by 0.7 eV on average.", "The remaining notes are on the crystal's structure and ground state.", "Nearly all the compounds of Fr from which the hull is built are copies of like elements' compounds, so a missing competing phase is likelier than usual.", "r²SCAN can choose the wrong magnetic order, or give one to a crystal that really has none."], "caution": "Some of these results are doubtful; see the notes after them.", "structure": {"cell": {"a": 10.111, "b": 9.427, "c": 7.48, "beta": 131.19}, "sites": [["Fr", "2a", 0, 0, 0], ["Fr", "4b", 0.0105, 0.2612, 0.5487], ["Bi", "2a", 0.5448, 0, 0.0937], ["F", "2a", 0.3676, 0, 0.1656], ["F", "2a", 0.7071, 0, 0.9995], ["F", "2a", 0.8048, 0, 0.4731], ["F", "4b", 0.1068, 0.2804, 0.2345], ["F", "4b", 0.3707, 0.1413, 0.7904]], "relaxed_in": "r²SCAN", "starting_structure": "a guess, made by putting other elements into another crystal's structure, with its cell estimated from like compounds, by learned potentials and a fit to DFT's volumes"}, "values": {"refractive_index_at_long_wavelengths": 1.64, "electronic_permittivity": 2.71, "refractive_index_at_589_nm": 1.61, "refractive_index_at_589_nm_by_polarisation": {"nearly perpendicular to the ab plane": 1.59, "at 8° from a": 1.62, "along b": 1.62}, "birefringence_at_long_wavelengths": 0.056, "birefringence_at_589_nm": 0.038, "abbe_number": null, "onset_of_direct_absorption_at_1_per_μm_eV": 1.47, "onset_above_band_gap_eV": 0.13, "onset_of_direct_absorption_at_10_per_μm_eV": 1.47, "direct_absorption_at_589_nm_per_μm": 0, "efficiency_of_an_ideal_solar_cell_0.5_μm_thick_by_direct_absorption_percent": 4.1}, "ground_state": {"method": "r²SCAN", "program": "dft", "energy_above_hull_meV_per_atom": 38, "magnetic_order": "antiferromagnetic"}, "notes_on_the_results": {"notes": ["Every transition is moved up by 0.85 eV, which makes the least direct gap 1.47 eV, as in HSE06. The band gap in HSE06 is 1.33 eV, and without phonons nothing is absorbed between the two.", "The transition across r²SCAN's least direct gap is weak: its Kane energy 2|p|²/m is 0.07 eV, as a mean over polarisations. No transition at that point up to 3.0 eV higher has a mean Kane energy of 1 eV.", "Up to 8 eV, the mean ε₂, smoothed by 0.1 eV, has peaks of 1.0 at 1.5 eV, 0.71 at 3.4 eV, 0.64 at 4.4 eV and 3.1 at 5.7 eV.", "The mean index rises by 0.0714 from 656 to 486 nm, for an Abbe number of 8.6, which doesn't count, since the crystal absorbs at or near those wavelengths.", "The mean indices, the absorption, its onsets and the efficiency are from n and k averaged over the three principal polarisations, whose permittivities are the eigenvalues of the complex tensor. The electronic permittivity is the mean of those eigenvalues in the static limit, and so needn't be the mean index squared.", "Sunlight (AM1.5G) offers 35.2 mA/cm² above the band gap of 1.33 eV, of which a film 500 nm thick on a mirror, with no reflection at its front, absorbs 4.5 by direct transitions. With only the radiative loss of a perfect absorber with that gap, a film's efficiency would be 4.1%. That is as uncertain as the absorption near the edge.", "The shift exceeds the gap that it corrects, so the strength of the absorption near the edge is uncertain. Where that absorption is strong, the index is uncertain too, even at long wavelengths. In a magnet one shift for all transitions is crude, and those within an ion's own shell, which colour many such crystals, are missing. If p, d or f levels of Bi form a band edge, spin–orbit coupling mixes them, which can brighten a weak or forbidden transition, though not one that parity forbids.", "The remaining notes are on the crystal's structure and ground state.", "Each spin is spread over several atoms or lies between them. The spin density's absolute value adds up to 1.10 μB per formula unit, and the moments within atomic spheres, without their signs, to 0.88. The state that counts as parallel spins has a net moment of 1.00 μB per formula unit.", "In r²SCAN, a gap as narrow as this crystal's is often half the real one, or less.", "By the formula's charges, its Bi has a partly filled s shell, so in the real crystal those ions may split into two valences, and have no moments. In our tests the lowest forms of BaBiO₃, SrBiO₃ and BiO₂ had two Bi sites and no moments.", "Another opposed order of its spins, which wasn't relaxed, may lie as low, and would have somewhat different moments and bands."]}, "run_times": {"this_property": ["HSE06 single point with band energies (22 atoms, 8 k-points, bands at 4 k-points, spin-polarised): 9.6 min on 32 vCPUs (Intel Xeon).", "r²SCAN single point with independent-particle optics (22 atoms, 72 k-points, 98 empty bands, k·p interpolation between the k-points, spin-polarised): 44 min on 16 vCPUs (Intel Xeon).", "r²SCAN single point with independent-particle optics (22 atoms, 72 k-points, 1 k-point for the optics, 33 empty bands, spin-polarised): 9.3 min on 4 vCPUs (Intel Xeon).", "Together these used 17 vCPU-hours."]}}